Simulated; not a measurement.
{"formula": "Cs2HgI2Br2", "space_group": "P2_1/m", "property": "orbital make-up of the electronic states", "method": {"name": "r²SCAN+rVV10, with Löwdin's projections of the states", "program": "our DFT code", "known_error": "In our tests on 61 crystals, our DFT code and VASP agreed within 0.05 eV on a centre and 1 point on a share nine times in ten, but another choice of orbitals often changes a share by 10 to 60% of itself, and typically moves a centre by 0.1 eV, or by 0.3 for an early metal's d and 0.7 for a metal's p."}, "notes": ["Our DFT code projects the states on free atoms' orbitals, made orthogonal by Löwdin's method, and our own script averages over energy, so counts and shares are approximate.", "A shell's centre is the mean energy of the middle 80% of its filled states, over all its element's atoms, and its marks are the means around their 10% and 90% points. Its count includes its share of the bonds, so a formally empty shell has one too.", "Energies are from the valence-band top, and states are counted down to −17 eV. A shell may have gaps between its marks, so its centre is a mean and needn't be a level. Weight in a distant band can pull a mark far out, and the centre too.", "The shares of the highest filled and the lowest empty state are means over any states that are degenerate with them. Those within 0.3 eV can differ, since a flatter band nearby can outweigh that state.", "The empty d shell of Cs isn't projected on, so the other atoms' shares take in part of that weight.", "These states are calculated without spin–orbit coupling, which would split Br 4p, Cs 5p, Hg 5d and I 5p.", "The remaining notes are on the crystal's structure and ground state.", "The gap of a halide in r²SCAN+rVV10 is typically 25 to 35% too narrow, by our tests.", "With spin–orbit coupling a gap in r²SCAN+rVV10 is usually too narrow, so it needn't be nearer the real one than the gap without."], "caution": "Some of these results are doubtful; see the notes after them.", "structure": {"cell": {"a": 7.734, "b": 7.808, "c": 10.54, "beta": 110.24}, "sites": [["Cs", "2e", 0.1953, 0.25, 0.0452], ["Cs", "2e", 0.2282, 0.25, 0.5617], ["Hg", "2e", 0.7716, 0.25, 0.1975], ["I", "2e", 0.6026, 0.25, 0.3885], ["I", "2e", 0.6146, 0.25, 0.9181], ["Br", "4f", -0.0189, 0.4919, 0.7384]], "relaxed_in": "r²SCAN+rVV10", "starting_structure": "a calculated one, made by putting other elements into a structure from the Materials Project or the Crystallography Open Database and relaxing it with the learned potential PET-OMat"}, "values": {"filled_shells": {"Cs 5p": {"electrons_per_atom": 6.0, "centre_eV": -6.93, "lower_mark_eV": -7.0, "upper_mark_eV": -6.8}, "Hg 5d": {"electrons_per_atom": 10.0, "centre_eV": -5.73, "lower_mark_eV": -5.9, "upper_mark_eV": -4.8}, "I 5p": {"electrons_per_atom": 5.5, "centre_eV": -0.92, "lower_mark_eV": -2.7, "upper_mark_eV": -0.3}, "Br 4p": {"electrons_per_atom": 5.7, "centre_eV": -1.1, "lower_mark_eV": -2.8, "upper_mark_eV": -0.4}}, "shares_within_0.3_eV_of_the_valence_band_top_percent": {"I 5p": 54, "Br 4p": 41, "Hg 5d": 4, "the rest": 2}, "shares_within_0.3_eV_of_the_conduction_band_bottom_percent": {"I 5p": 25, "Br 4p": 13, "the rest": 62}, "shares_of_the_highest_filled_state_percent": {"Br 4p": 56, "I 5p": 39, "Hg 5d": 4, "the rest": 1}, "shares_of_the_lowest_empty_state_percent": {"I 5p": 23, "Br 4p": 11, "the rest": 66}}, "ground_state": {"method": "r²SCAN+rVV10", "program": "our DFT code", "energy_above_hull_meV_per_atom": 0, "magnetic_order": "none"}, "notes_on_the_results": {"notes": ["The highest energy at which Cs 5p holds most of the states is −6.76 eV, and the next band begins 0.85 eV above that.", "The rest of the states lies in shells that aren't named, such as most elements' outer s, or in no orbital, as between the atoms. At the conduction-band bottom it is so large that the named shells are a poor description. Most metals' empty p shells aren't projected on, so their neighbours' counts and shares take in part of that weight."]}, "run_times": {"this_property": ["Our DFT code, r²SCAN+rVV10 single point with density of states (14 atoms, 48 k-points, 336-point k-mesh for the density of states): 38 s on 16 vCPUs (AMD EPYC)."]}}